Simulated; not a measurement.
{"series": "The ions of MoCp₂₋ₙ(OMe)ₙ, in the gas", "what_changes": "the number of Cp ligands that OMe replaces, n", "about": "These values are gathered from the members' own records, and the series may have further members that aren't given here. A pair of members is compared in the methods that have both. The methods disagree on it if two put it in opposite orders, each by more than any stated margin, and it's otherwise too close to tell if one is within that margin. Signs are counted likewise. A percentage is null where the mean size is within the margin. Agreement between methods doesn't show that they're right.", "quantities": [{"quantity": "the vertical ionisation energy, in eV", "methods_and_checks": ["Single points in PySCF, in a triple-zeta basis with diffuse functions (quadruple zeta for CCSD(T)), on ωB97X-D3(BJ) structures, with a shared spin–orbit shift and, unless the value is vertical, zero-point energy. A member may never have been made. The check that follows covers only the members that are marked as within it. On 24 measured vertical ionisation energies of transition metals' compounds (d⁰ and d¹⁰ halides and oxides, metallocenes and two carbonyls), ωB97M-V is off by a mean of 0.22 eV (2.3%), which passes the limit of 5% that was set beforehand, as do its trends."], "members": [{"member": "MoCp2", "note": "It's within the check.", "ωB97M-V": 5.93, "PBE0-D3(BJ)": 5.87, "r²SCAN-D4": 5.92, "B2GP-PLYP-D3(BJ)": 5.98}, {"member": "MoCp(OMe)", "ωB97M-V": 6.19, "PBE0-D3(BJ)": 6.05, "r²SCAN-D4": 6.03, "B2GP-PLYP-D3(BJ)": 6.14, "CCSD(T)": 6.17}], "agreement": {"margin": 0.05, "all methods": {"on_each_member's_sign": {"agree": 2, "disagree": 0}, "on_each_pair's_order": {"agree": 1, "disagree": 0}}, "PBE0-D3(BJ) against ωB97M-V": {"on_each_member's_sign": {"agree": 2, "disagree": 0}, "on_each_pair's_order": {"agree": 1, "disagree": 0}, "mean_difference": -0.1, "mean_absolute_difference_as_percent_of_the_mean_size": 1.7, "mean_absolute_difference_in_changes_between_members_as_percent_of_their_mean_size": 30.8}, "r²SCAN-D4 against ωB97M-V": {"on_each_member's_sign": {"agree": 2, "disagree": 0}, "on_each_pair's_order": {"agree": 1, "disagree": 0}, "mean_difference": -0.085, "mean_absolute_difference_as_percent_of_the_mean_size": 1.4, "mean_absolute_difference_in_changes_between_members_as_percent_of_their_mean_size": 57.7}, "B2GP-PLYP-D3(BJ) against ωB97M-V": {"on_each_member's_sign": {"agree": 2, "disagree": 0}, "on_each_pair's_order": {"agree": 1, "disagree": 0}, "mean_difference": 0.0, "mean_absolute_difference_as_percent_of_the_mean_size": 0.8, "mean_absolute_difference_in_changes_between_members_as_percent_of_their_mean_size": 38.5}}}, {"quantity": "the adiabatic ionisation energy, in eV", "methods_and_checks": ["Single points in PySCF, in a triple-zeta basis with diffuse functions (quadruple zeta for CCSD(T)), on ωB97X-D3(BJ) structures, with a shared spin–orbit shift and, unless the value is vertical, zero-point energy. A member may never have been made. Each ion has the lowest form that any start reached. Other isomers weren't searched for, and may lie lower. The check that follows covers only the members that are marked as within it. On 23 measured adiabatic ionisation energies of transition metals' compounds (small oxides, carbonyls, Cp compounds and three monofluorides), ωB97M-V is off by a mean of 0.22 eV (2.9%), which passes the limit of 5% that was set beforehand, as do its trends."], "members": [{"member": "MoCp2", "note": "It's within the check.", "ωB97M-V": 5.86, "PBE0-D3(BJ)": 5.81, "r²SCAN-D4": 5.84, "B2GP-PLYP-D3(BJ)": 5.9}, {"member": "MoCp(OMe)", "ωB97M-V": 6.01, "PBE0-D3(BJ)": 5.88, "r²SCAN-D4": 5.85, "B2GP-PLYP-D3(BJ)": 5.94, "CCSD(T)": 5.97}], "agreement": {"margin": 0.05, "all methods": {"on_each_member's_sign": {"agree": 2, "disagree": 0}, "on_each_pair's_order": {"agree": 0, "disagree": 0, "too_close_to_tell": 1}}, "PBE0-D3(BJ) against ωB97M-V": {"on_each_member's_sign": {"agree": 2, "disagree": 0}, "on_each_pair's_order": {"agree": 1, "disagree": 0}, "mean_difference": -0.09, "mean_absolute_difference_as_percent_of_the_mean_size": 1.5, "mean_absolute_difference_in_changes_between_members_as_percent_of_their_mean_size": 53.3}, "r²SCAN-D4 against ωB97M-V": {"on_each_member's_sign": {"agree": 2, "disagree": 0}, "on_each_pair's_order": {"agree": 0, "disagree": 0, "too_close_to_tell": 1}, "mean_difference": -0.09, "mean_absolute_difference_as_percent_of_the_mean_size": 1.5, "mean_absolute_difference_in_changes_between_members_as_percent_of_their_mean_size": 93.3}, "B2GP-PLYP-D3(BJ) against ωB97M-V": {"on_each_member's_sign": {"agree": 2, "disagree": 0}, "on_each_pair's_order": {"agree": 0, "disagree": 0, "too_close_to_tell": 1}, "mean_difference": -0.015, "mean_absolute_difference_as_percent_of_the_mean_size": 0.9, "mean_absolute_difference_in_changes_between_members_as_percent_of_their_mean_size": 73.3}}}, {"quantity": "the adiabatic electron affinity, in eV", "methods_and_checks": ["Single points in PySCF, in a triple-zeta basis with diffuse functions (quadruple zeta for CCSD(T)), on ωB97X-D3(BJ) structures, with a shared spin–orbit shift and, unless the value is vertical, zero-point energy. A member may never have been made. Each ion has the lowest form that any start reached. Other isomers weren't searched for, and may lie lower. The check that follows covers only the members that are marked as within it. On 36 measured adiabatic electron affinities of transition metals' compounds (mostly oxides and carbonyls, with only two halides), ωB97M-V is off by a mean of 0.20 eV (9.8%), which passes the limit of 12% that was set beforehand, as do its trends."], "members": [{"member": "MoCp2", "note": "It's within the check.", "ωB97M-V": 0.45, "PBE0-D3(BJ)": 0.49, "r²SCAN-D4": 0.5, "B2GP-PLYP-D3(BJ)": 0.76}, {"member": "MoCp(OMe)", "note": "In the reference determinant of B2GP-PLYP-D3(BJ), MoCp(OMe)⁻ is a mixture of spins (⟨S²⟩ is 1.50, against 0.75 for a pure doublet), which makes B2GP-PLYP-D3(BJ) less sure. In B2GP-PLYP-D3(BJ), MoCp(OMe)⁻ slid away from the electronic state that it started in.", "ωB97M-V": 0.41, "PBE0-D3(BJ)": 0.3, "r²SCAN-D4": 0.36, "B2GP-PLYP-D3(BJ)": 0.08, "CCSD(T)": 0.57}], "agreement": {"margin": 0.05, "all methods": {"on_each_member's_sign": {"agree": 2, "disagree": 0}, "on_each_pair's_order": {"agree": 0, "disagree": 0, "too_close_to_tell": 1}}, "PBE0-D3(BJ) against ωB97M-V": {"on_each_member's_sign": {"agree": 2, "disagree": 0}, "on_each_pair's_order": {"agree": 0, "disagree": 0, "too_close_to_tell": 1}, "mean_difference": -0.035, "mean_absolute_difference_as_percent_of_the_mean_size": 17.4, "mean_absolute_difference_in_changes_between_members_as_percent_of_their_mean_size": null}, "r²SCAN-D4 against ωB97M-V": {"on_each_member's_sign": {"agree": 2, "disagree": 0}, "on_each_pair's_order": {"agree": 0, "disagree": 0, "too_close_to_tell": 1}, "mean_difference": 0.0, "mean_absolute_difference_as_percent_of_the_mean_size": 11.6, "mean_absolute_difference_in_changes_between_members_as_percent_of_their_mean_size": null}, "B2GP-PLYP-D3(BJ) against ωB97M-V": {"on_each_member's_sign": {"agree": 2, "disagree": 0}, "on_each_pair's_order": {"agree": 0, "disagree": 0, "too_close_to_tell": 1}, "mean_difference": -0.01, "mean_absolute_difference_as_percent_of_the_mean_size": 74.4, "mean_absolute_difference_in_changes_between_members_as_percent_of_their_mean_size": null}}}, {"quantity": "the peak of the total cross section for ionisation by electrons, in Å²", "methods_and_checks": ["The binary-encounter-Bethe (BEB) model, on PySCF's Hartree–Fock orbitals with its threshold moved to DFT's ionisation energy, or on G₀W₀'s levels from ωB97X-D3(BJ). Both have core potentials beyond Ne. On 1 measured peak cross section of a transition metal's compound, BEB on Hartree–Fock's levels is off by 0.30 Å² (2.0%), but that is too few to judge."], "members": [{"member": "MoCp2", "BEB on Hartree–Fock's levels": 27.6, "BEB on G₀W₀'s levels": 32.4}, {"member": "MoCp(OMe)", "BEB on Hartree–Fock's levels": 20.8, "BEB on G₀W₀'s levels": 24.6}], "agreement": {"BEB on G₀W₀'s levels against BEB on Hartree–Fock's levels": {"on_each_member's_sign": {"agree": 2, "disagree": 0}, "on_each_pair's_order": {"agree": 1, "disagree": 0}, "mean_difference": 4.3, "mean_absolute_difference_as_percent_of_the_mean_size": 17.8, "mean_absolute_difference_in_changes_between_members_as_percent_of_their_mean_size": 14.7}}}, {"quantity": "the mean static electronic polarisability, in Å³", "methods_and_checks": ["ωB97M-V without its VV10 term, in PySCF, with all electrons in x2c-TZVPPall and diffuse functions. The polarisability is the electronic part alone, from the dipole in small static fields. The check that follows covers only the members that are marked as within it. On 16 measured polarisabilities (of hydrides, halides, three metallocenes and OsO4), ωB97M-V is off by a mean of 0.31 Å³ (3.6%), which passes the limit of 6% that was set beforehand, as do its trends."], "members": [{"member": "MoCp2", "ωB97M-V": 20.5}, {"member": "MoCp(OMe)", "ωB97M-V": 16.6}]}]}